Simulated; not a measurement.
{"formula": "CeHgV2O8", "space_group": "I-4m2", "property": "Bader charges", "method": {"name": "r²SCAN, with Bader's analysis of the density", "program": "our DFT code", "known_error": "In our tests on over 100 crystals, our DFT code's and VASP's mean charges of an element differed by 0.01 e in the median, and by about 0.3 e at most, in perchlorates, where our DFT code's match a calculation with all the electrons."}, "notes": ["A Bader charge is not an oxidation state: in a salt it's usually smaller, and in an alloy it also counts how the atoms share the space.", "Our own script averages the atoms' charges, and gives any maximum of the density on a bond between two like atoms of a non-metal or metalloid to those atoms.", "The values leave out spin–orbit coupling.", "The remaining notes are on the crystal's structure and ground state.", "The gap in r²SCAN is typically 20 to 30% too narrow, by our tests.", "With spin–orbit coupling a gap in r²SCAN is usually too narrow, so it needn't be nearer the real one than the gap without."], "structure": {"cell": {"a": 7.157, "c": 6.439}, "sites": [["Ce", "2a", 0, 0, 0], ["Hg", "2c", 0, 0.5, 0.25], ["V", "2b", 0, 0, 0.5], ["V", "2d", 0, 0.5, 0.75], ["O", "8i", 0.1804, 0, 0.675], ["O", "8i", 0.3078, 0, 0.0926]], "relaxed_in": "r²SCAN", "starting_structure": "a calculated one, made by putting other elements into a structure from the Materials Project or the Crystallography Open Database and relaxing it with the learned potential PET-OMat"}, "values": {"mean_charges_e": {"Ce": 2.5, "Hg": 1.28, "V": 2.26, "O": -1.04}, "mean_basin_volumes_Å3": {"Ce": 15.1, "Hg": 16.6, "V": 7.5, "O": 14.8}}, "ground_state": {"method": "r²SCAN", "program": "our DFT code", "energy_above_hull_meV_per_atom": 2, "magnetic_order": "none"}, "run_times": {"this_property": ["Our DFT code, r²SCAN single point with Bader charges (12 atoms, 256 k-points): 33 s on 4 vCPUs (Intel Xeon)."]}}